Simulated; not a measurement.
{"formula": "Sr2CoRuO6", "space_group": "C2/m", "property": "effective masses", "method": {"name": "r²SCAN+U without spin–orbit coupling or phonons, as the bare bands' conductivity masses, averaged over each edge's carriers at 300 K", "program": "The DFT code and BoltzTraP2 26.3.1", "known_error": "We have no test on magnets, whose masses depend strongly on the functional and the U."}, "notes": ["A carrier's mass is the harmonic mean over directions.", "The distance to the next band is the least at one k-point, among the states within 0.1 eV of the edge.", "The moments are held in their order, which a real crystal may have lost at 300 K. Another order, even of nearly the same energy, can halve or double a heavy mass.", "These masses can depend strongly on the U, and with the same U two codes differed by a quarter in one of our tests. Real carriers in such a crystal may hop as small polarons, which are left out.", "The remaining notes are on the crystal's structure and ground state.", "A non-collinear magnetic order, of which none was calculated, may be lower.", "r²SCAN+U can choose the wrong magnetic order, or give one to a crystal that really has none.", "With a U, an order of the d orbitals can distort a crystal far more than it really does."], "caution": "Some of these results are doubtful; see the notes after them.", "structure": {"cell": {"a": 7.563, "b": 8.01, "c": 5.456, "beta": 133.59}, "sites": [["Sr", "4g", 0, 0.2493, 0], ["Co", "2c", 0, 0, 0.5], ["Ru", "2d", 0, 0.5, 0.5], ["O", "4h", 0, 0.2575, 0.5], ["O", "4i", 0.2135, 0, 0.4365], ["O", "4i", 0.2884, 0, 0.0131]], "relaxed_in": "r²SCAN+U (U = 2.3 eV on Co)", "starting_structure": "a calculated one from the Materials Project"}, "values": {"electron_mass_mₑ": 2.1, "electron_masses_by_direction_mₑ": {"along a": 0.85, "along b": 4.2, "normal to the ab plane": 24}, "electron_density_of_states_mass_mₑ": 6.1, "effective_density_of_conduction_states_at_300_K_per_cm3": 3.8e+20, "distance_to_the_next_conduction_band_of_its_spin_eV": 0.01, "hole_mass_mₑ": 2.2, "hole_masses_by_direction_mₑ": {"normal to the ab plane": 1.5, "along b": 1.5, "along a": 39}, "hole_density_of_states_mass_mₑ": 3.0, "effective_density_of_valence_states_at_300_K_per_cm3": 1.3e+20, "distance_to_the_next_valence_band_of_its_spin_eV": 0.26}, "ground_state": {"method": "r²SCAN+U", "program": "dft", "energy_above_hull_meV_per_atom": 0, "magnetic_order": "antiferromagnetic", "kind_of_order_is_decided_in_this_method": false}, "notes_on_the_results": {"notes": ["The gap of these bands, 0.68 eV, is well under HSE06's, 2.16, but HSE06 can overstate the gaps of such compounds, so either may be the nearer.", "The magnetic cell is twice as large as the crystal's primitive cell. That folds the bands, so the next band can be the same one, brought from another wavevector.", "The remaining notes are on the crystal's structure and ground state.", "The crystal's relaxation began in space group R-3 with 10 atoms in the primitive cell, and didn't keep that symmetry.", "The crystal has moments on Ru, which has no U, and in our tests on such compounds the gap in r²SCAN+U was typically a third of HSE06's.", "The ground state leaves out spin–orbit coupling, which is strong on Ru, and can change or remove the moments, and with them the order and any gap."]}, "run_times": {"this_property": ["r²SCAN+U single point with band energies, 5 runs (20 atoms, 216 k-points, spin-polarised): from 33 s (bands at 110 k-points) to 74 s (bands at 320 k-points) on 16 vCPUs (AMD EPYC), summing to 4.5 min.", "BoltzTraP2, band interpolation and Boltzmann transport (20 atoms, 12 bands, 639 irreducible k-points): 16 s on 4 vCPUs (AMD EPYC).", "Together these used 72 vCPU-minutes."]}}